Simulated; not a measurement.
{"formula": "SnMo(PO4)2", "space_group": "C2/m", "property": "refractive index and optical absorption", "method": {"name": "r²SCAN+U by independent particles, moved to HSE06's gap, without excitons, local fields, phonons or spin–orbit coupling", "program": "dft", "known_error": "We have no test on magnets, and in our tests on 54 other crystals with direct gaps over 1.2 eV, it missed the refractive index measured below the gap by 3% on average."}, "notes": ["Those differ slightly, which adds to the error of any difference between the runs, and can by itself fail a check.", "In a magnet one shift for all transitions is crude, and those within an ion's own shell, which colour many such crystals, are missing.", "Spin–orbit coupling, which is left out, may change the gap and this spectrum.", "The onsets share the error of HSE06's gap. In our one test on a magnet of a 4d or 5d metal HSE06's gap was about 2 eV wider than the measured one, and in 44 magnetic insulators of 3d metals it missed by 0.7 eV on average.", "The remaining notes are on the crystal's structure and ground state.", "The gap in r²SCAN+U may be too narrow, but a U on Mo or W can also open a gap in a crystal that is really a metal.", "r²SCAN+U can choose the wrong magnetic order, or give one to a crystal that really has none."], "caution": "Some of these results are doubtful; see the notes after them.", "structure": {"cell": {"a": 8.051, "b": 5.332, "c": 7.435, "beta": 92.46}, "sites": [["Sn", "2a", 0, 0, 0], ["Mo", "2c", 0, 0, 0.5], ["P", "4i", 0.3646, 0, 0.7215], ["O", "4i", 0.2396, 0, 0.5574], ["O", "4i", 0.2905, 0, 0.9039], ["O", "8j", 0.0264, 0.2616, 0.2984]], "relaxed_in": "r²SCAN+U (U = 2.7 eV on Mo)", "starting_structure": "a calculated one from the Alexandria database"}, "values": {"refractive_index_at_long_wavelengths": 1.97, "electronic_permittivity": 3.9, "refractive_index_at_589_nm": 2.06, "refractive_index_at_589_nm_by_polarisation": {"along b": 1.97, "at 25° from c": 2.04, "at 27° from a": 2.16}, "birefringence_at_long_wavelengths": 0.123, "birefringence_at_589_nm": 0.187, "abbe_number": null, "onset_of_direct_absorption_at_1_per_μm_eV": 2.28, "onset_above_band_gap_eV": 0.36, "onset_of_direct_absorption_at_10_per_μm_eV": 3.89, "direct_absorption_at_589_nm_per_μm": 0.23, "efficiency_of_an_ideal_solar_cell_0.5_μm_thick_by_direct_absorption_percent": 9.0}, "ground_state": {"method": "r²SCAN+U", "program": "dft", "energy_above_hull_meV_per_atom": 92, "magnetic_order": "antiferromagnetic"}, "notes_on_the_results": {"notes": ["Every transition is moved up by 0.45 eV, which makes the least direct gap 1.93 eV, as in HSE06. That is also its band gap, to within 0.02 eV.", "The transition across r²SCAN+U's least direct gap is forbidden or nearly so: its Kane energy 2|p|²/m is under 0.01 eV. The first transition at that point whose mean Kane energy is 1 eV or more lies 2.01 eV higher.", "Direct absorption that is under 1 per μm, but can still matter in a thick piece, begins at the least direct gap of 1.93 eV.", "Some polarisation reaches 1 per μm at 2.25 eV, but from 2.77 to 3.13 eV none does, and only at 3.41 eV do they all. The first polarisation lies at 41° from a and the last at 36° from a, 13° apart. In between, the strongest absorption falls back to 0.01 per μm, at 3.05 eV.", "Up to 9 eV, the mean ε₂, smoothed, has 5 peaks, of which the lowest in energy and the most prominent are 0.19 at 2.4 eV, 2.3 at 4.2 eV, 3.5 at 5.8 eV and 3.8 at 7.4 eV.", "Light of 589 nm lies above the direct gap, so the index there is the real part of a complex one, which we haven't tested and which can change fast with the wavelength. The mean index rises by 0.0207 from 656 to 486 nm, for an Abbe number of 51.4, which doesn't count, since the crystal absorbs at or near those wavelengths.", "Sunlight (AM1.5G) offers 16.4 mA/cm² above the band gap of 1.92 eV, of which a film 500 nm thick on a mirror, with no reflection at its front, absorbs 6.2. With only the radiative loss of a perfect absorber with that gap, a film's efficiency would be 9.0%.", "A weaker band lies below the main absorption, and the onset at 1 per μm may be either's.", "HSE06 can hold up moments and open a false gap in a compound of a 4d or 5d metal that is really a metal, as many ruthenates and molybdates are."]}, "run_times": {"this_property": ["HSE06 single point with band energies (24 atoms, 32 k-points, bands at 1 k-point, spin-polarised): 70 s on 16 vCPUs (AMD EPYC).", "PBEsol+U single point, 2 runs (24 atoms, 12 k-points, spin-polarised): 11 to 14 s each on 4 vCPUs (AMD EPYC).", "PBEsol+U search for the lowest filling of the orbitals (24 atoms, 12 k-points, spin-polarised, light settings): 62 s on 4 vCPUs (AMD EPYC).", "HSE06 single point with band energies (24 atoms, 32 k-points, bands at 1 k-point, spin-polarised): 21 min on 16 vCPUs (AMD EPYC).", "r²SCAN+U single point with independent-particle optics, 2 runs (24 atoms, 128 k-points, spin-polarised): 48 s (1 k-point for the optics, 41 empty bands) and 26 min (80 empty bands) on 16 vCPUs (AMD EPYC).", "Together these used 13 vCPU-hours."]}}